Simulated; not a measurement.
{"formula": "Sr3Cu2Sc2O5Se2", "space_group": "I4/mmm", "property": "spin–orbit splittings at the band edges", "method": {"name": "r²SCAN with spin–orbit coupling", "program": "dft", "known_error": "In our tests on 11 semiconductors with no atom heavier than tellurium, r²SCAN's split-off energies were typically 5% under the measured ones (in Carrier and Wei, arXiv:cond-mat/0403409), while its gaps are usually too narrow, and its spin splittings have had only one test against measurement (Sakano et al., arXiv:1205.3005)."}, "notes": ["The bands, and so the gap, were made self-consistent with spin–orbit coupling, with no atom moved.", "The crystal has an inversion, which with time reversal keeps every level twofold, so no band's spins are split.", "The remaining notes are on the crystal's structure and ground state.", "r²SCAN binds monovalent Cu in oxides too weakly against divalent Cu and the metal, by about 0.1 eV for each Cu atom in our test against measurement. So it makes Cu₂O unstable against CuO and Cu, though the real one is stable.", "r²SCAN puts Cu's and Ag's filled d levels too high, so such a compound's gap is typically 0.8 to 1.5 eV too narrow, and can close."], "values": {"r²SCAN_gap_without_the_coupling_eV": 2.01, "r²SCAN_gap_with_the_coupling_eV": 1.97, "valence_top_at": "Γ", "conduction_bottom_at": "Γ", "valence_spin_splitting_meV": 0, "valence_spin_splitting_coefficient_α_eV_Å": 0, "conduction_spin_splitting_meV": 0, "conduction_spin_splitting_coefficient_α_eV_Å": 0}, "measured": ["Measured: band gap 2.9 eV."], "structure": {"cell": {"a": 4.1, "c": 26.681}, "sites": [["Sr", "2a", 0, 0, 0], ["Sr", "4e", 0, 0, 0.1399], ["Cu", "4d", 0, 0.5, 0.25], ["Sc", "4e", 0, 0, 0.4261], ["O", "2b", 0, 0, 0.5], ["O", "8g", 0, 0.5, 0.0834], ["Se", "4e", 0, 0, 0.3045]], "relaxed_in": "r²SCAN", "starting_structure": "a calculated one from the Open Quantum Materials Database"}, "ground_state": {"method": "r²SCAN", "program": "dft", "energy_above_hull_meV_per_atom": 9, "magnetic_order": "none"}, "notes_on_the_results": {"notes": ["Without the coupling, neither edge is a threefold level that lies clear of the other bands, so no split-off energy is given."]}, "run_times": {"this_property": ["r²SCAN+SOC single point with band energies (14 atoms, 49 k-points, with a search for the band edges over many further k-points): 20 s on 16 vCPUs (AMD EPYC)."]}}